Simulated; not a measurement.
{"formula": "TmNi2B2C", "space_group": "I4/mmm", "property": "sound speeds, the Debye temperature, and rough estimates of the thermal conductivity", "method": {"name": "Christoffel's equation for sound, starting from the crystal as relaxed in RPBE", "program": "dft", "run_in": "RPBE", "by_quantity": ["Debye temperature, longitudinal speed of sound, transverse speed of sound: RPBE, from the elastic constants"], "in_general": "The elastic constants, from strained cells in the ground state's own method, give the speeds and the Debye temperature. Cahill's model gives the conductivity of a glass, and Slack's formula a rough one for the crystal, with no scattering calculated and the anharmonicity guessed from Poisson's ratio. In our test on 51 measured crystals, with r²SCAN's elastic constants, Slack's was typically off by a factor of 2.6, either way. The ground state's own program gives the stresses. Our own scripts fit the elastic constants to them, and apply the published formulas.", "caveats": ["Our PAW files hold the 4f electrons of Tm in the core, as those of a trivalent ion, so its 4f moments and levels are left out unless a method treats that shell by name."]}, "structure": {"cell": {"a": 3.52, "c": 10.594}, "sites": [["Tm", "2a", 0, 0, 0], ["Ni", "4d", 0, 0.5, 0.25], ["B", "4e", 0, 0, 0.3585], ["C", "2b", 0, 0, 0.5]], "relaxed_in": "RPBE", "starting_structure": "a calculated one from the Materials Project"}, "values": {"longitudinal_sound_speed_of_a_polycrystal_in_km/s": 5.82, "shear_sound_speed_of_a_polycrystal_in_km/s": 2.99, "Debye_mean_of_the_sound_speeds_in_km/s": 3.31, "highest_sound_speed_in_any_direction_in_km/s": 6.42, "lowest_sound_speed_in_any_direction_in_km/s": 2.62, "acoustic_impedance_of_a_polycrystal_in_MRayl": 47.1, "Debye_temperature_from_the_elastic_constants_in_K": 444, "least_lattice_thermal_conductivity_at_300_K_by_Cahill's_model_in_W/(m_K)": 1.13, "lattice_thermal_conductivity_at_300_K_by_Slack's_formula_in_W/(m_K)": null}, "notes_on_the_results": {"notes": ["Sound, from the elastic constants by the DFT code's RPBE: in a polycrystal 5.82 km/s lengthwise and 2.99 in shear, from a bulk modulus of 177 GPa, a shear modulus of 72.3 GPa and a density of 8.10 g/cm³. Its acoustic impedance is 47.1 MRayl.", "The three waves' speeds in km/s are 5.74, 4.00 and 2.62 along a; 5.86, 2.62 and 2.62 along c. Over all directions they range from 2.62 to 6.42.", "Debye temperature: 444 K, from a mean speed of 3.31 km/s, which is over the single crystal's directions and weights the slowest waves most.", "Cahill's model gives 1.13 W/(m K) at 300 K for the conductivity that its lattice would have as a glass, which is roughly the least that it could have.", "In RPBE it is a metal, whose electrons carry and scatter heat, so Slack's estimate is left out."]}, "run_times": {"this_calculation": ["RPBE relaxation in a fixed cell for the elastic constants, 4 runs (6 atoms, 19×19×19 k-mesh, 4 steps): 29 to 83 s each on 16 vCPUs, summing to 3.2 min."]}}